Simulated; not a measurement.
{"formula": "Nb2W5", "space_group": "R-3m", "property": "plasma frequency and Fermi velocity", "method": {"name": "r²SCAN", "program": "The DFT code and BoltzTraP2 26.3.1", "known_error": "In our tests on 28 metals, its plasma frequencies missed the measured ones by 13% in the median and were mostly too high, most of all in the magnets Fe and FeSn, at 1.7 and 2.6 times the measured."}, "notes": ["BoltzTraP2 interpolated the bands from 3806 irreducible k-points. The sums over the Fermi surface are at 300 K, without spin–orbit coupling. The plasma frequency is Drude's, unscreened. All electrons are taken to have one mean free path λ, which isn't calculated. Correlations that make electrons heavier are left out."], "structure": {"cell": {"a": 4.524, "c": 19.447}, "sites": [["Nb", "6c", 0, 0, 0.2856], ["W", "3a", 0, 0, 0], ["W", "6c", 0, 0, 0.1417], ["W", "6c", 0, 0, 0.4309]], "relaxed_in": "r²SCAN", "starting_structure": "a calculated one from the Alexandria database"}, "values": {"plasma_frequency_eV": 6.62, "rms_fermi_velocity_1e5_m_per_s": 8.38, "resistivity_times_mean_free_path_1e-16_ohm_m2": 9.84, "lowest_plasma_frequency_eV": 6.28, "highest_plasma_frequency_eV": 6.79, "resistivity_times_mean_free_path_along_best_axis_1e-16_ohm_m2": 9.6, "resistivity_times_mean_free_path_along_worst_axis_1e-16_ohm_m2": 10.4}, "ground_state": {"method": "r²SCAN", "program": "dft", "energy_above_hull_meV_per_atom": 7, "magnetic_order": "none"}, "notes_on_the_results": {"notes": ["The plasma frequency is 6.79 eV in the ab plane and 6.28 along c, with a root mean square of 6.62. On their own k-mesh, these sums have 0.39 states per eV and atom at the Fermi level.", "The resistivity times λ is 9.60 × 10⁻¹⁶ Ω m² in the ab plane and 10.4 along c, with a harmonic mean of 9.84."]}, "run_times": {"this_property": ["r²SCAN single point with band energies, 2 runs (7 atoms, 392 k-points): 14 s (bands at 80 k-points) and 20 s (bands at 213 k-points) on 4 vCPUs (AMD EPYC).", "r²SCAN single point with band energies, 9 runs (7 atoms, 392 k-points): from 8 s (bands at 320 k-points) to 25 s (bands at 1,269 k-points) on 16 vCPUs (AMD EPYC), summing to 2.2 min.", "BoltzTraP2, band interpolation and Boltzmann transport, 4 runs (7 atoms, 5 bands): from 12 s (80 irreducible k-points) to 32 s (1,513 irreducible k-points) on 4 vCPUs (AMD EPYC), summing to 79 s.", "BoltzTraP2, band interpolation and Boltzmann transport (7 atoms, 5 bands, 3,806 irreducible k-points): 57 s on 32 vCPUs (Intel Xeon).", "Together these used 73 vCPU-minutes."]}}